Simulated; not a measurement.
{"formula": "Cs2I3O8(IO3)", "space_group": "P6_3", "property": "band gap under pressure", "method": {"name": "r²SCAN, from cells of slightly less and more volume with the shape and atoms relaxed, at 0 K", "program": "dft", "known_error": "In our tests of r²SCAN on nine mostly stiff crystals without moments, the gap's dE/d ln V was on average 1.0 eV from the measured one and its dE/dP 7 meV per GPa, though a soft crystal's error per GPa can be many times that."}, "notes": ["The slopes leave out spin–orbit coupling, which can change them.", "The remaining notes are on the crystal's structure and ground state.", "The gap in r²SCAN is typically 20 to 30% too narrow, by our tests."], "caution": "Some of these results are doubtful; see the notes after them.", "values": {"gap_slope_with_pressure_meV_per_GPa": 12.4, "gap_slope_with_log_volume_eV": -0.37, "least_direct_gap_slope_with_log_volume_eV": -0.63, "hydrostatic_bulk_modulus_GPa": 29.7}, "structure": {"cell": {"a": 7.311, "c": 13.874}, "sites": [["Cs", "2b", "1/3", "2/3", 0], ["Cs", "2b", "1/3", "2/3", 0.3722], ["I", "2a", 0, 0, 0.4262], ["I", "6c", 0.1407, 0.807, 0.6761], ["O", "2a", 0, 0, 0.1682], ["O", "2b", "1/3", "2/3", 0.6957], ["O", "6c", 0.0535, 0.6672, 0.1837], ["O", "6c", 0.0931, 0.8404, 0.8662], ["O", "6c", 0.1147, 0.7616, 0.5486]], "relaxed_in": "r²SCAN", "starting_structure": "a calculated one from the Materials Project"}, "ground_state": {"method": "r²SCAN", "program": "dft", "energy_above_hull_meV_per_atom": 0, "band_gap_eV": 3.41, "band_gap_with_spin_orbit_eV": 3.33, "magnetic_order": "none"}, "notes_on_the_results": {"notes": ["With 2% less and more volume (steps of 0.02 in ln V), and the shape and atoms relaxed, the pressure changes by +0.63 and −0.56 GPa, which is a bulk modulus of 29.7 GPa. Each 1% of volume changes a by 0.23% and c by 0.54%.", "The r²SCAN gap changes by +5 meV when squeezed and by −10 meV when stretched, so dE/d ln V is −0.37 eV and dE/dP is 12.4 meV per GPa. The two sides differ, so that slope is rough.", "The least direct gap changes by +10 meV when squeezed and by −15 meV when stretched, so its dE/d ln V is −0.63 eV and its dE/dP is 21.3 meV per GPa.", "Its elastic constants didn't settle whether the structure is mechanically stable, and these results are for it with its symmetry kept.", "A slope of under 1 eV in the volume is within the method's error, so even its sign is unsure."]}, "run_times": {"this_property": ["r²SCAN relaxation in a fixed cell, 5 runs (34 atoms, 75 k-points): from 15 s (3 steps) to 2.4 min (7 steps) on 16 vCPUs, summing to 5.9 min.", "r²SCAN single point with band energies, 3 runs (34 atoms): from 25 s (18 k-points, bands at 17 k-points) to 45 s (32 k-points, bands at 31 k-points) on 16 vCPUs (Intel Xeon), summing to 1.7 min.", "Together these used 2.0 vCPU-hours."]}}